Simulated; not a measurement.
{"material": "amorphous As₃₇Ge₂₈Te₃₅", "family": "selector and phase-change alloys", "design": {"base": "Ge", "second": "Te", "second_percent": 35, "third": "As", "third_percent": 37, "fourth": null, "fourth_percent": 0}, "nominal_atomic_percent": {"As": 37.0, "Ge": 28.0, "Te": 35.0}, "method": "One cell of this glass, which learned potentials quenched from the melt and DFT then relaxed. One cell's values scatter about the glass's. The melts were cooled under a load, which was chosen to bring six trial glasses near their measured densities. So fast a quench leaves more disorder than a real glass has, and the composition may really crystallise or unmix. VASP then calculated the cells in r²SCAN+rVV10 at one k-point, without spin. A cell counts as relaxed if no force is over 0.15 eV/Å. A learned potential proposes how the ions follow a strain or a field, and directions in which it slides are pinned. That can leave one cell's modulus a fifth too high. The moduli are Voigt's averages, an upper bound. Neighbours are counted within 0.4 Å of the sum of their covalent radii but not across four-membered rings, and their means are over the atoms. The mean bond length averages each kind of bond's median. The formation energy is from the elements' crystals and molecules, whose runs had their own cutoff and k-meshes, with no correction. The electrons' responses are plain r²SCAN's. The spectrum is of independent electrons on a finer mesh, with the empty bands raised by HSE06's shift. Tauc's line is fitted where α is 100,000 to 400,000 per cm. The index is at 1550 nm, from that spectrum alone. The index leaves out the defects' absorption, below the Tauc gap or under 0.25 eV in r²SCAN. A nearly gapless cell's index can be a fifth from the others'.", "check_against_measurements": {"summary": "Against measurements on chalcogenide films and glasses, this method's mean error, and its root-mean-square error in a change, were: density 3% low and 4% (32 cases, and 1 with no value); Young's modulus 14% low and 20% (32 cases); index 7% high and 11% (18 cases); dielectric constant κ 4% high and 24% (8 cases, and 2 with no value); Tauc gap 22% low and 29% (27 cases). Over amorphous materials of all sorts, they were 1% high and 2% for 50 bond lengths, and 1% high and 13% for 53 coordination numbers. Between like materials the Tauc gap did no better than predicting no change. There were too few cases to judge dielectric constant κ. No formation energy or thermal conductivity was compared.", "properties": {"density": {"bar": "met", "least_change_taken_as_resolved": "10%"}, "Young's modulus": {"bar": "missed, with an error in a change of 20%, against a bar of 13% and 44% for predicting no change", "least_change_taken_as_resolved": "22%"}, "refractive index": {"bar": "missed, with an error in a change of 11%, against a bar of 3.5% and 22% for predicting no change", "least_change_taken_as_resolved": "13%"}, "mean bond length": {"bar": "missed, with an error in a change of 2.7% among films, against a bar of 2% and 22% for predicting no change", "least_change_taken_as_resolved": "4%"}, "mean coordination number": {"bar": "missed, with an error in a change of 13% (15% among films), against a bar of 10% and 69% for predicting no change", "least_change_taken_as_resolved": "17%"}}, "failed": {"Tauc gap, between like materials": "an error in a change of 29%, against a bar of 9% and 24% for predicting no change"}}, "atoms_in_the_cell": {"As": 38, "Ge": 29, "Te": 36}, "density_g_per_cm3": 5.148, "youngs_modulus_gpa": 30.061, "mean_coordination": 2.913, "mean_bond_length_angstrom": 2.561, "formation_energy_ev_per_atom": 0.067, "bulk_modulus_gpa": 22.234, "shear_modulus_gpa": 11.792, "failures": [], "structure_from_the_learned_potential": {"cubic_cell_side_angstrom": 14.529, "positions_angstrom": {"As": [[10.048, 13.28, 1.921], [5.876, 5.781, 6.563], [9.157, 4.613, 13.273], [4.439, 2.299, 8.074], [4.148, 3.373, 3.516], [3.13, 11.477, 7.513], [2.178, 2.877, 7.411], [9.77, 6.166, 6.039], [11.792, 4.664, 9.118], [1.878, 13.284, 8.682], [0.664, 11.662, 3.942], [8.725, 13.082, 5.74], [14.474, 6.353, 7.101], [7.716, 1.203, 3.151], [14.382, 10.022, 13.326], [7.901, 12.352, 2.848], [2.333, 4.182, 12.426], [10.203, 3.193, 7.929], [3.138, 9.665, 11.178], [8.759, 10.102, 3.423], [1.729, 2.359, 10.868], [4.792, 12.021, 4.11], [4.362, 0.911, 3.87], [7.145, 3.976, 0.036], [0.168, 11.918, 9.774], [4.131, 8.806, 0.196], [4.934, 10.735, 12.481], [2.886, 7.853, 12.823], [10.786, 6.712, 8.237], [8.681, 2.589, 1.401], [9.969, 0.369, 3.761], [2.531, 13.301, 12.703], [2.03, 3.375, 0.213], [10.097, 4.093, 2.725], [12.788, 8.03, 7.822], [10.201, 11.043, 5.204], [4.98, 6.708, 12.083], [13.596, 4.102, 7.59]], "Ge": [[7.12, 9.679, 5.165], [6.44, 8.737, 12.268], [0.17, 9.623, 5.182], [2.646, 12.338, 5.256], [3.242, 0.099, 1.798], [6.162, 4.256, 4.692], [0.761, 0.448, 12.229], [9.048, 2.392, 9.926], [10.454, 8.299, 12.522], [9.328, 2.26, 12.426], [12.853, 11.873, 14.23], [2.626, 4.104, 5.313], [5.253, 4.536, 8.575], [0.325, 1.621, 14.396], [1.083, 4.343, 9.124], [3.551, 13.709, 10.503], [4.137, 12.307, 1.774], [6.555, 6.157, 1.056], [1.363, 11.288, 11.835], [10.973, 4.472, 0.446], [0.133, 5.247, 12.433], [9.017, 11.779, 11.082], [12.25, 9.168, 5.666], [14.099, 6.12, 4.705], [4.061, 1.603, 10.417], [5.565, 2.857, 12.097], [9.833, 13.771, 7.862], [12.552, 2.571, 14.366], [11.555, 12.042, 3.434]], "Te": [[11.82, 2.095, 3.025], [0.093, 6.96, 10.486], [2.323, 10.495, 1.117], [7.733, 8.279, 0.031], [11.69, 1.07, 7.504], [11.585, 7.002, 4.196], [3.495, 6.524, 5.764], [0.069, 6.217, 0.313], [13.309, 13.771, 11.02], [12.838, 3.497, 11.923], [6.45, 12.117, 0.592], [6.91, 11.632, 6.946], [8.342, 9.148, 10.517], [10.897, 11.737, 9.102], [13.345, 13.238, 4.991], [4.106, 1.746, 14.492], [4.128, 6.692, 9.599], [0.416, 3.8, 3.935], [11.062, 0.629, 13.479], [7.444, 6.259, 3.48], [1.51, 9.446, 7.476], [10.391, 10.88, 13.407], [1.059, 7.842, 3.483], [12.888, 9.133, 11.327], [7.781, 0.322, 9.066], [3.949, 6.397, 1.318], [11.927, 6.916, 0.314], [7.197, 0.859, 12.842], [8.486, 8.295, 6.901], [2.386, 0.368, 5.51], [7.282, 4.36, 10.271], [0.636, 14.522, 1.85], [4.734, 9.4, 4.141], [7.839, 2.477, 5.428], [12.688, 10.272, 1.963], [5.717, 12.237, 10.484]]}}, "structure_relaxed_by_dft": {"cubic_cell_side_angstrom": 14.549, "positions_angstrom": {"As": [[10.145, 13.295, 1.96], [5.882, 5.837, 6.527], [9.093, 4.625, 13.278], [4.499, 2.312, 8.07], [4.177, 3.362, 3.539], [3.134, 11.544, 7.567], [2.212, 2.851, 7.408], [9.861, 6.079, 6.022], [11.848, 4.67, 9.165], [1.81, 13.365, 8.661], [0.689, 11.654, 3.997], [8.69, 13.184, 5.769], [14.477, 6.296, 7.091], [7.734, 1.185, 3.2], [14.381, 10.083, 13.355], [7.996, 12.294, 2.856], [2.293, 4.2, 12.485], [10.257, 3.177, 7.95], [3.08, 9.757, 11.136], [8.926, 10.077, 3.47], [1.717, 2.41, 10.888], [4.861, 12.027, 4.2], [4.501, 0.925, 3.939], [7.125, 3.929, 0.062], [0.128, 11.977, 9.755], [4.12, 8.837, 0.12], [4.891, 10.779, 12.442], [2.781, 7.932, 12.775], [10.845, 6.699, 8.249], [8.712, 2.595, 1.434], [10.005, 0.384, 3.782], [2.502, 13.388, 12.71], [1.966, 3.333, 0.221], [10.068, 4.153, 2.768], [12.844, 8.0, 7.835], [10.208, 11.15, 5.309], [4.845, 6.719, 12.017], [13.598, 4.056, 7.575]], "Ge": [[7.245, 9.638, 5.184], [6.372, 8.73, 12.184], [0.195, 9.608, 5.239], [2.675, 12.353, 5.279], [3.363, 0.105, 1.833], [6.193, 4.29, 4.67], [0.726, 0.497, 12.224], [9.031, 2.429, 9.931], [10.549, 8.291, 12.467], [9.249, 2.261, 12.438], [12.805, 11.884, 14.305], [2.664, 4.126, 5.343], [5.269, 4.581, 8.527], [0.264, 1.574, 14.426], [1.057, 4.34, 9.119], [3.497, 13.786, 10.491], [4.279, 12.318, 1.826], [6.547, 6.157, 0.999], [1.318, 11.38, 11.844], [10.919, 4.517, 0.435], [0.032, 5.197, 12.484], [8.981, 11.756, 11.148], [12.276, 9.206, 5.714], [14.105, 6.065, 4.692], [4.051, 1.658, 10.406], [5.512, 2.932, 12.092], [9.868, 13.763, 7.875], [12.498, 2.544, 14.456], [11.64, 12.065, 3.536]], "Te": [[11.827, 2.176, 3.015], [0.072, 6.83, 10.473], [2.41, 10.575, 1.096], [7.704, 8.256, 14.476], [11.735, 1.047, 7.544], [11.622, 7.06, 4.206], [3.518, 6.571, 5.667], [14.478, 6.113, 0.373], [13.324, 13.88, 10.955], [12.749, 3.448, 11.966], [6.582, 12.039, 0.606], [7.002, 11.578, 6.983], [8.294, 9.139, 10.472], [10.84, 11.687, 9.149], [13.454, 13.224, 5.122], [4.138, 1.818, 14.548], [4.098, 6.753, 9.49], [0.443, 3.714, 3.999], [10.952, 0.617, 13.518], [7.494, 6.259, 3.409], [1.544, 9.496, 7.529], [10.356, 10.838, 13.481], [1.077, 7.801, 3.513], [12.969, 9.162, 11.34], [7.839, 0.278, 9.133], [3.936, 6.432, 1.209], [11.845, 7.007, 0.335], [7.087, 0.863, 12.782], [8.593, 8.197, 6.926], [2.461, 0.403, 5.493], [7.273, 4.419, 10.265], [0.74, 14.468, 1.82], [4.869, 9.414, 4.094], [7.825, 2.479, 5.472], [12.757, 10.308, 2.007], [5.68, 12.292, 10.454]]}}, "run_times": ["melt and quench on a learned NEP in LAMMPS, and an anneal on PET-MAD-S 1.6, 6 runs (97 to 103 atoms): 1,063 to 1,611 s each on 4 vCPUs (AMD EPYC).", "r²SCAN+rVV10 relaxation in VASP, 6 runs (97 to 103 atoms): 458 to 774 s each on 16 vCPUs (AMD EPYC, Intel Xeon).", "r²SCAN response to a field in VASP, 3 runs (97 to 103 atoms): 2,236 to 4,884 s each on 16 vCPUs (AMD EPYC, Intel Xeon).", "r²SCAN+rVV10 elastic constants in VASP, 6 runs (97 to 103 atoms): 648 to 1,539 s each on 16 vCPUs (AMD EPYC).", "HSE06 levels in VASP, 4 runs (97 to 103 atoms): 149 to 473 s each on 16 vCPUs (AMD EPYC, Intel Xeon).", "r²SCAN optical spectrum in VASP, 4 runs (97 to 103 atoms): 702 to 996 s each on 16 vCPUs (AMD EPYC).", "r²SCAN+rVV10 force constants in VASP, 2 runs (103 atoms): 513 to 753 s each on 16 vCPUs (AMD EPYC, Intel Xeon).", "r²SCAN response to a field in VASP, with no result: 93 s on 16 vCPUs (AMD EPYC)."]}